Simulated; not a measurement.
{"material": "amorphous Nb₀.₇Si₀.₃O₂.₃₅ on GaN", "family": "amorphous insulators on GaN and silicon carbide", "design": {"channel": "GaN", "host": "Nb", "guest": "Si", "share": 0.3, "nitrogen": 0}, "what": "band alignment of amorphous Nb₀.₇Si₀.₃O₂.₃₅ on GaN(0001)", "method": "The line-up is the mean of 10 stacks in r²SCAN, and the insulator's edges are the median of 6 vibrating cells in dielectric-dependent PBE0. All were quenched with the learned potential PET-MAD. The channel's edges are HSE06's, with spin–orbit coupling. The code is our DFT code, but for the channel's lattice and spin–orbit shift and the permittivity, which are VASP's. The interfaces are abrupt, with no interlayer. A stack has a gap if r²SCAN gives it over 0.3 eV at its one k-point. The others are averaged in, and the barriers are unsound if they are the majority. The optical permittivity is from r²SCAN in VASP.", "check_against_measurements": {"summary": "Barriers for holes were compared with 18 photoemission values from three groups, mostly of simple oxides on GaN. A change of insulator within one group's values was 0.63 eV off, against 1.03 eV for predicting no change, but among the metal oxides alone it was hardly better than predicting no change. Barriers for electrons failed the same check (1.6 eV off, no better than no change), and oxynitrides, the interface's own dipole and the other properties are unchecked.", "properties": {"barrier for holes": {"bar": "missed, with an error in a change of 0.63 eV, where 0.5 was allowed and predicting no change gives 1.03", "least_change_taken_as_resolved": "0.65 eV"}}, "failed": {"barrier for electrons": "an error in a change of 1.63 eV, against a bar of 0.50 and 1.60 for predicting no change"}}, "known_limit": "Against 12 measured cases on GaN and SiC, ten of this method's conduction edges were within about 0.8 eV, as often high as low. MgO's was about 3 eV too low, and that of an oxide of Al and Ti 1.5 eV too high. So a change in the barrier for electrons between insulators was no better than predicting none.", "caveats": ["By our own rule, a cell is partly crystallised if its cations' strongest Bragg peak is over half a perfect crystal's. Glassy ones have 0.15 to 0.4 of it, and some lie between.", "The hybrid's gaps of these glasses can miss those of real films by about 2 eV either way. Silica's is 9.9 eV against a measured 8.9 (Afanas'ev and Stesmans, 2000), and MgO's barriers on GaN are 2.3 eV for holes and 0.1 for electrons, against a measured 1.2 and 2.8 (Supardan and colleagues, 2019)."], "percent_of_stacks_with_a_gap": 90.0, "channel_gap_ev": 3.154, "values": {"electron_barrier_ev": 1.079, "hole_barrier_ev": 1.481, "insulator_gap_ev": 5.714}, "standard_errors_of_sampling": {"electron_barrier_ev": 0.157, "hole_barrier_ev": 0.155, "insulator_gap_ev": 0.088}, "partly_crystallised_but_counted_with_the_rest": {"stacks": "0 of 10", "cells_of_the_glass": "0 of 6"}, "definitions": "The barrier for holes is the channel's valence edge less the insulator's, and that for electrons is the insulator's conduction edge less the channel's. By our own rule, the glass's valence edge passes over one filled level for every 20 anions, which in oxides usually puts it 0.2 to 0.7 eV under the highest, and with nitrogen can put it further. Its conduction edge passes over up to as many empty levels that are spread over fewer than ten atoms.", "run_times": ["r²SCAN and HSE06 on the channel's crystal in our DFT code (4 atoms): 11 s on 16 vCPUs (Intel Xeon).", "melt, quench and vibrations of the glass with PET-MAD, 6 runs (104 atoms): 1,826 to 2,383 s each on 4 vCPUs (AMD EPYC, Intel Xeon).", "r²SCAN relaxation of the glass in our DFT code, 6 runs (104 atoms): 190 to 416 s each on 16 vCPUs (AMD EPYC).", "levels of the glass in our DFT code, once with HSE06 and twice with dielectric-dependent PBE0, 6 runs (104 atoms): 345 to 528 s each on 16 vCPUs (AMD EPYC).", "melt and quench of the insulator on the channel with PET-MAD, 10 runs (291 atoms): 692 to 1,938 s each on 16 vCPUs (AMD EPYC, Intel Xeon).", "r²SCAN relaxation of the stack in our DFT code, 10 runs (381 atoms): 486 to 2,155 s each on 16 vCPUs (AMD EPYC, Intel Xeon)."]}